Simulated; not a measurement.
{"formula": "Al2TeS4", "space_group": "I4/m", "property": "lattice thermal conductivity", "of": {"temperature_K": 600}, "method": {"name": "the phonons' Boltzmann equation with three-phonon, four-phonon and isotope scattering, and wave-like tunnelling between branches, on forces from r²SCAN", "program": "The DFT code, phono3py 4.13 and FourPhonon 1.3, with our own scripts for the force constants", "known_error": "In our test of r²SCAN near 300 K on 7 crystals with such strongly damped phonons, it was typically a factor of 1.4 from the measured value, and mostly too low."}, "notes": ["The crystal is taken as perfectly ordered, and any mixing of its elements on one kind of site, as in a solid solution, would usually lower the conductivity, and greatly if their masses differ widely.", "The conductivity is a mean over directions, for the perfect lattice as it is at 0 K, whether or not that survives to this temperature.", "The force constants were fitted to the forces in 148 randomly displaced supercells, with Born charges found by perturbation theory with r²SCAN.", "The strongest bonds set the cubic forces' share, which says little of a loosely held atom.", "The carriers' medians are weighted by the heat that each mode carries, and that of the free path needn't be the product of the other two. These medians follow whichever modes still carry the heat, so more scattering can raise them.", "Branches are counted from the lowest at each wavevector.", "The phonons' mesh has 1,782 wavevectors, and a listed mode's share of the heat is that of all its equivalent wavevectors together. The modes nearest Γ also stand for the longer waves that the mesh misses, so their shares, and those of the lowest frequencies, depend on the mesh.", "Tunnelling between branches is in the conductivity, and is left out of the shares of the heat and of the medians.", "Wavevectors q are in the reciprocal axes of the conventional cell.", "The values leave out spin–orbit coupling.", "The remaining notes are on the crystal's structure and ground state.", "The gap in r²SCAN is typically 20 to 30% too narrow, by our tests."], "caution": "Some of these results are doubtful; see the notes after them.", "structure": {"cell": {"a": 7.426, "c": 6.078}, "sites": [["Al", "4d", 0, 0.5, 0.25], ["Te", "2a", 0, 0, 0], ["S", "8h", 0.152, 0.3308, 0]], "relaxed_in": "r²SCAN", "starting_structure": "a calculated one from the Alexandria database"}, "values": {"conductivity_W_per_m_K": 3.2, "conductivity_by_axis_W_per_m_K": {"a": 2.6, "b": 2.6, "c": 4.3}, "isotopically_pure_conductivity_W_per_m_K": 3.2, "conductivity_in_100_nm_grains_W_per_m_K": 2.3, "conductivity_by_axis_within_one_100_nm_grain_W_per_m_K": {"a": 2.0, "b": 2.0, "c": 2.9}, "frequency_below_which_heat_is_carried_in_100_nm_grains_cm-1": {"50%": 63, "90%": 235}, "percent_of_heat_by_the_lowest_three_branches_in_100_nm_grains": 64, "lattice_thermal_diffusivity_mm2_per_s": 1.9, "isochoric_heat_capacity_MJ_per_m3_K": 1.67, "heat_carriers": {"median_free_path_nm": 25, "median_speed_km_per_s": 2.5, "median_lifetime_ps": 10.0, "percent_of_heat_capacity_that_carries_half_the_heat": 1.1}, "frequency_below_which_heat_is_carried_cm-1": {"50%": 51, "90%": 199}, "percent_of_heat_by_frequency_cm-1": {"0 to 50": 50, "50 to 100": 27, "100 to 150": 9, "150 to 200": 4, "200 to 250": 3, "250 to 300": 2, "over 300": 4}, "percent_of_heat_by_branch": {"1": 19, "2": 24, "3": 31, "4": 3, "5": 3, "6": 3, "7 to 21": 17}, "modes_that_carry_the_most_heat": [{"branch": 3, "at": "q = (1/9, 0, 1/11)", "equivalent_wavevectors": 8, "frequency_cm-1": 33, "speed_km_per_s": 4.9, "lifetime_ps": 35, "percent_of_heat": 4.9}, {"branch": 3, "at": "q = (0, 0, 1/11)", "equivalent_wavevectors": 2, "frequency_cm-1": 28, "speed_km_per_s": 5.5, "lifetime_ps": 78, "percent_of_heat": 4.0}, {"branch": 3, "at": "q = (1/9, 1/9, 1/11)", "equivalent_wavevectors": 8, "frequency_cm-1": 37, "speed_km_per_s": 4.5, "lifetime_ps": 25, "percent_of_heat": 2.7}, {"branch": 2, "at": "q = (1/9, 0, 0)", "equivalent_wavevectors": 4, "frequency_cm-1": 13, "speed_km_per_s": 2.7, "lifetime_ps": 95, "percent_of_heat": 2.4}, {"branch": 2, "at": "q = (1/9, 0, 1/11)", "equivalent_wavevectors": 8, "frequency_cm-1": 22, "speed_km_per_s": 3.0, "lifetime_ps": 40, "percent_of_heat": 2.2}, {"branch": 3, "at": "q = (1/9, 0, 0)", "equivalent_wavevectors": 4, "frequency_cm-1": 21, "speed_km_per_s": 4.1, "lifetime_ps": 32, "percent_of_heat": 1.8}, {"branch": 1, "at": "q = (1/9, 0, 1/11)", "equivalent_wavevectors": 8, "frequency_cm-1": 17, "speed_km_per_s": 2.3, "lifetime_ps": 53, "percent_of_heat": 1.7}, {"branch": 1, "at": "q = (1/9, 1/9, 1/11)", "equivalent_wavevectors": 8, "frequency_cm-1": 23, "speed_km_per_s": 2.6, "lifetime_ps": 44, "percent_of_heat": 1.6}], "heat_capacity_weighted_anharmonic_linewidth_percent_of_frequency": 4.1, "cubic_forces_at_classical_thermal_displacements_percent_of_harmonic": 23, "four_phonon_percent_of_heat_carrying_phonons_scattering": 14, "tunnelling_percent_of_conductivity": 7}, "ground_state": {"method": "r²SCAN", "program": "dft", "energy_above_hull_meV_per_atom": 21, "magnetic_order": "none"}, "notes_on_the_results": {"notes": ["The conductivity would be 16% higher without four-phonon scattering, and unchanged in the relaxation-time approximation.", "Our own correction for the longest sound waves, which phono3py's mesh samples poorly, gives 10% of the conductivity.", "The grains' walls are taken to scatter every phonon. The conductivity in grains includes 0.21 W/(m K) of tunnelling, which was calculated again with the walls' scattering added to the modes' widths. The values by axis within one grain include tunnelling.", "Tunnelling isn't calculated again for the mean values without four-phonon scattering and with one isotope of each element, but is held at 0.21 W/(m K).", "By the fitted force constants, the lowest optical mode at Γ is 110 cm⁻¹, moving the atoms mostly perpendicular to c, with 56% of its kinetic energy on Te, 30% on S and 14% on Al; and the lowest mode of the waves that double the cell, at q = (1/2, 0, 1/2), is 54 cm⁻¹, moving the atoms mostly perpendicular to c, with 70% of its kinetic energy on Te and 21% on S. A mode can be low because its atoms are heavy, so these shares needn't show which atom is held most loosely.", "At 600 K its phonons are strongly damped. Heat then also shifts their frequencies, which is left out, and can change the value by a third or more.", "A separate calculation of its harmonic spectrum, by frozen waves, found no imaginary mode at its own wavevectors."]}, "run_times": {"this_property": ["Drawing of randomly displaced supercells: 1 s on 4 vCPUs (AMD EPYC).", "r²SCAN single point, 130 runs: from 7 s (21 atoms, 12 k-points) to 24 s (35 atoms, 9 k-points) on 4 vCPUs (AMD EPYC), summing to 35 min.", "r²SCAN single point, 22 runs: from 6 s (28 atoms, 18 k-points) to 14 s (35 atoms, 12 k-points) on 16 vCPUs (AMD EPYC), summing to 3.0 min.", "r²SCAN DFPT permittivity and Born charges with their ground state (7 atoms, 96 k-points, further k-points of its own for the field's response): 7 s on 16 vCPUs (AMD EPYC).", "phono3py and FourPhonon, phonon Boltzmann transport with three-phonon scattering and randomly sampled four-phonon processes, after a fit of force constants to given forces (7 atoms, 1,782 three-phonon q-points): 5.0 min on 16 vCPUs (Intel Xeon).", "Together these used 4.5 vCPU-hours."]}}